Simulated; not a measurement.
{"formula": "KIn5I6", "space_group": "C2/m", "property": "electric field gradients and quadrupole couplings", "method": {"name": "r²SCAN+rVV10", "program": "dft", "known_error": "In our tests on 74 crystals, 83 quadrupole couplings of various elements lay typically 10% from the measured ones, and within 25% four times in five, though small ones can be far off."}, "notes": ["The gradients are for atoms at rest. Vzz is the tensor's principal value of largest size. A coupling is the size of eQVzz/h, for the isotope's tabulated quadrupole moment Q (Stone, IAEA, INDC(NDS)-0833, 2021). A site's number counts its element's sites in the structure's order.", "Spin–orbit coupling is left out, which can move the gradients at and beside In and I. In our tests it moved some heavy elements' by next to nothing, and Bi's in Bi₂Se₃ by over half.", "The remaining notes are on the crystal's structure and ground state.", "The gap of a halide in r²SCAN+rVV10 is typically 25 to 35% too narrow, by our tests."], "structure": {"cell": {"a": 8.46, "b": 14.663, "c": 8.468, "beta": 109.48}, "sites": [["K", "2a", 0, 0, 0], ["In", "2d", 0, 0.5, 0.5], ["In", "4g", 0, 0.3326, 0], ["In", "4h", 0, 0.1647, 0.5], ["I", "4i", 0.2512, 0, 0.7509], ["I", "8j", 0.2494, 0.333, 0.7496]], "relaxed_in": "r²SCAN+rVV10", "starting_structure": "a calculated one from the Alexandria database"}, "values": {"sites": {"K": {"Vzz_1e21_V_per_m2": 0.014, "asymmetry": 0.5, "isotope": "39K", "quadrupole_coupling_size_MHz": 0.02, "highest_NQR_line_MHz": 0.01}, "In1": {"Vzz_1e21_V_per_m2": 0.97, "asymmetry": 0.13, "isotope": "115In", "quadrupole_coupling_size_MHz": 18.1, "highest_NQR_line_MHz": 3.02}, "In2": {"Vzz_1e21_V_per_m2": -0.055, "asymmetry": 0.35, "isotope": "115In", "quadrupole_coupling_size_MHz": 1.02, "highest_NQR_line_MHz": 0.168}, "In3": {"Vzz_1e21_V_per_m2": -0.47, "asymmetry": 0.09, "isotope": "115In", "quadrupole_coupling_size_MHz": 8.79, "highest_NQR_line_MHz": 1.46}, "I1": {"Vzz_1e21_V_per_m2": -5.95, "asymmetry": 0.04, "Vzz_axis": "along its bonds to In and K", "isotope": "127I", "quadrupole_coupling_size_MHz": 99.0, "highest_NQR_line_MHz": 29.7}, "I2": {"Vzz_1e21_V_per_m2": -6.12, "asymmetry": 0.06, "Vzz_axis": "along its bonds to In and K", "isotope": "127I", "quadrupole_coupling_size_MHz": 102, "highest_NQR_line_MHz": 30.5}}}, "ground_state": {"method": "r²SCAN+rVV10", "program": "dft", "energy_above_hull_meV_per_atom": 56, "magnetic_order": "none"}, "notes_on_the_results": {"notes": ["By Löwdin's projections, I1's p orbital along the axis of Vzz holds 1.82 electrons, and the two across it 1.73 each on average; I2's p orbital along the axis of Vzz holds 1.82 electrons, and the two across it 1.73 each on average. These counts move charge from anions to cations, so they compare only between sites with like neighbours, and to about 0.03 electron. In our tests an imbalance of under 0.2 electron followed the gradient poorly."]}, "run_times": {"this_property": ["r²SCAN+rVV10 single point with electric field gradients (12 atoms, 100 k-points): 17 s on 16 vCPUs (Intel Xeon).", "r²SCAN+rVV10 single point (12 atoms, 100 k-points): 21 s on 16 vCPUs (Intel Xeon).", "Together these used 10 vCPU-minutes."]}}